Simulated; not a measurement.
{"formula": "ZnScGaO4", "space_group": "R3m", "property": "Pockels effect", "method": {"name": "r²SCAN perturbation theory for χ⁽²⁾, the Raman tensors, the Born charges and the vibrations at Γ, in a clamped cell at 0 K and at low optical frequency", "program": "The DFT code, with our own scripts for combining those by Veithen, Gonze and Ghosez's formula", "known_error": "In our tests on ten bulk crystals with gaps over 1.5 eV in r²SCAN, a main entry was typically 16% from the measured one and 0.6 to 1.3 times it, but three or four times off against films of AlN and GaN, and other entries were rougher."}, "notes": ["r is in Voigt's notation, with x along a and z along c. Symmetry gives the entries that aren't listed, and all change sign in the inverted crystal.", "Each largest value is over all polarisations of the light and directions of the field. The field's sense, which isn't given, is the one that makes r positive, and its parts' signs follow that.", "A field E changes the refractive index n by −n³rE/2.", "r²SCAN can make the gap of an oxide of Zn far too narrow and the electrons' response too large, as in our tests it made ZnO's d₃₃ three times what Zu et al. (arXiv:2304.14532) measured.", "The remaining notes are on the crystal's structure and ground state.", "The gap in r²SCAN is typically 20 to 30% too narrow, by our tests."], "values": {"largest_r_pm_per_V": 1.5, "largest_n3r_pm_per_V": 11.8, "largest_n3r_over_the_permittivity_along_the_field_pm_per_V": 0.72, "of_the_largest_r": {"light_polarised": "along c", "field": "along c", "electrons_part_pm_per_V": 0.27, "ions_part_pm_per_V": 1.23, "clamped_permittivity_along_the_field": 16.4, "vibrations_that_give_most": [{"frequency_cm-1": 195, "part_pm_per_V": 1.01, "kinetic_energy": "42% on O, 32% on Zn, 15% on Ga and 11% on Sc"}, {"frequency_cm-1": 322, "part_pm_per_V": 0.23, "kinetic_energy": "51% on Ga and 45% on O"}]}, "r_pm_per_V": {"r33": 1.5, "r22": 0.5, "r51": -0.29, "r13": 0.29}, "electrons_parts_pm_per_V": {"r33": 0.27, "r22": 0.26, "r51": 0.04, "r13": 0.03}, "ions_parts_pm_per_V": {"r33": 1.23, "r22": 0.23, "r51": -0.33, "r13": 0.25}, "refractive_indices_for_light_polarised": {"across c": 2.021, "along c": 1.99}}, "structure": {"cell": {"a": 3.271, "c": 25.517}, "sites": [["Zn", "3a", 0, 0, 0], ["Sc", "3a", 0, 0, 0.2169], ["Ga", "3a", 0, 0, 0.4347], ["O", "3a", 0, 0, 0.102], ["O", "3a", 0, 0, 0.3575], ["O", "3a", 0, 0, 0.5113], ["O", "3a", 0, 0, 0.9234]], "relaxed_in": "r²SCAN", "starting_structure": "a calculated one, made by putting other elements into a structure from the Materials Project or the Crystallography Open Database and relaxing it with the learned potential PET-OMat"}, "ground_state": {"method": "r²SCAN", "program": "dft", "energy_above_hull_meV_per_atom": 36, "magnetic_order": "none"}, "notes_on_the_results": {"notes": ["The electrons' response keeps r²SCAN's own gap, which is about 2.9 eV on its k-mesh, though a mesh can miss the band edges. The cell is clamped, as above its acoustic resonances, so the part that a piezoelectric strain adds is left out.", "The product n³r is largest for about the same light and field as r.", "The ratio of n³r to the clamped permittivity along the field is largest for about the same light and field as r."]}, "run_times": {"this_property": ["r²SCAN DFPT Raman tensors and χ⁽²⁾ with their ground state (7 atoms, 121 k-points, further k-points of its own for the field's response): 36 s on 16 vCPUs (Intel Xeon).", "r²SCAN DFPT Γ-point phonons, permittivity and Born charges with their ground state (7 atoms, 256 k-points, further k-points of its own for the field's response): 41 s on 4 vCPUs (Intel Xeon Platinum 8375C).", "Together these used 12 vCPU-minutes."]}}